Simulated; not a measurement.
{"material": "Er₃Si₅ on GaAs(110)", "family": "semiconductors under one contact", "design": {"semiconductor": "GaAs", "face": "(110)", "contact": "Er3Si5"}, "name": "Er₃Si₅ on GaAs(110)", "semiconductor": "GaAs", "semiconductor_face": "(110)", "contact": "Er3Si5", "contact_structure": "AlB₂ type with ordered vacancies", "contact_space_group": "P-62m", "spin": "none, so any magnetic order is left out", "terminating_element": null, "segregated_element": null, "method": "Periodic cells of alternating semiconductor and contact, each with two interfaces and its own orientation of the contact, which takes the strain. The learned potential PET-MAD chose each cell's endings and arrangement. Our DFT code then relaxed all but the semiconductor's middle in r²SCAN (PAW, 480 eV). A barrier joins r²SCAN's Fermi level to the bulk's HSE06 band edges through the electrostatic potential in that middle, with spin–orbit coupling in the valence edge. It and the interface energy are means of the cell's two interfaces. The interface energy is against the bulk semiconductor and the strained contact, whose strain energy is the learned potential's, at the chemical potentials given, which are in the middle of any range that is left free, and against the pure element for any added atoms. That with no reservoir has each cell at the potentials that favour it least, of those that the two crystals allow. A relaxation has settled once its forces are under 0.12 eV/Å and the next step promises under 0.03 eV, or once they are under 0.35 eV/Å and two steps have gained under 0.03 eV.", "check_against_measurements": {"summary": "The calculated electron barriers were compared with 84 published values, for cleanly laid metals and a few silicides on 16 semiconductors, and their difference between two semiconductors under one contact was 0.42 eV off (root mean square), or 0.38 eV without two partly finished cases. Diamond, SiC, GaN and ZnO were then set aside, as their barriers had been 0.6 to 1.2 eV off in separate checks of changing the contact, and on the other eleven it was 0.30 eV off, against 0.58 eV for predicting none, with barriers that were 0.16 eV too low on average, and nearly 0.4 eV on ZnS, ZnTe and CdTe. The difference between two contacts on one III–V crystal was worse than predicting none, and so was that between two nitrides or other such compounds on Si or Ge. On Ge, counting a later comparison, six of the seven contacts that were calculated under 0.35 eV measure 0.49 to 0.60. The ordered alloys, InAs, GaSb, AlSb, AlP, BP, BAs, BeTe, CdSe, the polar faces of CdS, compound contacts on any of these but Si and Ge, hole barriers, interface energies and the effect of changing the face are unchecked.", "properties": {"electron barrier": {"bar": "missed, with an error in a change of 0.42 eV, against a bar of 0.40 and 1.50 for predicting no change, once two partly finished cases are counted", "least_change_taken_as_resolved": "0.45 eV"}}, "failed": {"a barrier's change between two contacts on one III–V crystal": "an error in a change of 0.22 eV, against a bar of 0.40 and 0.17 for predicting no change", "a barrier's change between two nitrides or other such compounds on Si or Ge": "an error in a change of 0.36 eV, against a bar of 0.40 and 0.26 for predicting no change"}}, "known_limit": "Where our DFT code holds a lanthanide's 4f shell in the core, it uses pslibrary's PAW files with an added f projector. That projector was set by agreement with VASP, so a repeat in VASP isn't wholly independent.", "notes": ["with one cell, the barrier is that of the arrangement found, and another search could give a different one", "arsenic's chemical potential is against its layers as r²SCAN relaxed them, which lie much further apart than in grey arsenic", "the 4f electrons of Er are held in the core, as for a trivalent atom", "every interface is clean and at 0 K; the search lets the outer 3 to 4 Å of each crystal mix, which for a reactive metal can take up most or all of the contact, as that may be only 11 Å thick", "the search is short and can miss the lowest arrangement, and the barriers have no image lowering or band bending", "the k-mesh is shifted to leave out the zone's centre, so states at a band's very edge aren't sampled; a negative barrier means that the Fermi level lies in the band, and its size is rough", "VASP supplied the band edges' small steps from the k-mesh to the true extrema, and the spin–orbit shift", "the learned potential was given Y in place of Er"], "caution": "Some of these results are doubtful; see the notes after them.", "electron_barrier_eV": 0.23, "hole_barrier_eV": 1.0, "hse06_band_gap_eV": 1.23, "interface_energy_J_per_m2": 0.04, "interface_energy_with_no_reservoir_J_per_m2": 0.82, "values_are": "means over the cells", "cells_without_a_result": 0, "barrier_standard_error_eV": 0.14, "barrier_standard_error_is": "from the 0.14 eV by which such a contact's cells usually scatter", "chemical_potentials_against_the_elements_eV": {"Ga": -0.45, "As": -0.45, "Er": -0.93, "Si": -0.56}, "cells": [{"contact_face": "(11-20)", "contact_strains_percent": [0.4, -2.6], "area_angstrom2": 90.9, "formula": "As56Er32Ga53Si40", "electron_barrier_eV": 0.23, "hole_barrier_eV": 1.0, "interface_energy_J_per_m2": 0.04, "k_mesh": [4, 2, 1], "largest_force_eV_per_angstrom": 0.085, "relaxation_settled": true, "thickest_mixed_layer_angstrom": 1.0, "contact_atoms": 72, "contact_atoms_over_3.6_angstrom_from_the_semiconductors": 50, "structure_from_the_learned_potential": {"lattice_angstrom": [[8.019, 0.0, 0.0], [0.0, 11.341, 0.0], [1.999, 1.314, 43.069]], "species": ["Si", "Si", "Si", "Si", "Si", "Si", "Si", "Si", "Si", "Si", "Er", "Er", "Er", "Er", "Er", "Er", "As", "As", "Ga", "Ga", "Ga", "Ga", "As", "Er", "As", "Er", "Ga", "Ga", "As", "As", "As", "As", "Ga", "Ga", "Ga", "Ga", "As", "As", "Ga", "Ga", "As", "As", "Ga", "As", "Ga", "As", "Ga", "As", "Ga", "As", "Ga", "As", "Ga", "As", "Ga", "As", "Ga", "As", "Ga", "As", "Ga", "As", "Ga", "As", "Ga", "As", "Ga", "As", "Ga", "As", "Ga", "As", "Ga", "As", "Ga", "As", "Ga", "As", "Ga", "As", "Ga", "As", "Ga", "As", "Ga", "As", "Ga", "As", "Ga", "As", "Ga", "As", "Ga", "As", "Ga", "As", "Ga", "As", "As", "As", "As", "As", "Ga", "Ga", "Ga", "Ga", "Ga", "Ga", "Ga", "As", "As", "Ga", "As", "As", "Ga", "Ga", "As", "As", "Ga", "Ga", "Ga", "As", "As", "As", "As", "As", "As", "Er", "Er", "Er", "Er", "Er", "Er", "Si", "Si", "Si", "Si", "Si", "Si", "Si", "Si", "Si", "Si", "Er", "Er", "Er", "Er", "Er", "Er", "Si", "Si", "Si", "Si", "Si", "Si", "Si", "Si", "Si", "Si", "Er", "Er", "Er", "Er", "Er", "Er", "Si", "Si", "Si", "Si", "Si", "Si", "Si", "Si", "Si", "Si", "Er", "Er", "Er", "Er", "Er", "Er"], "cartesian_positions_angstrom": [[8.021, 5.111, -16.761], [4.011, 5.026, -16.73], [8.022, 1.092, -16.663], [4.012, 9.034, -16.634], [4.013, 1.029, -16.586], [8.022, 9.099, -16.561], [8.021, 3.136, -15.446], [4.014, 6.994, -15.402], [4.009, 3.062, -15.324], [8.022, 7.056, -15.316], [6.108, 1.11, -14.537], [1.915, 1.104, -14.54], [2.085, 9.006, -14.485], [5.94, 9.01, -14.484], [6.039, 5.044, -14.32], [1.984, 5.047, -14.321], [4.011, 10.958, -13.048], [8.02, 10.485, -12.948], [6.803, 2.69, -12.274], [1.203, 2.678, -12.284], [5.215, 7.374, -12.27], [2.807, 7.386, -12.259], [4.007, 5.131, -12.223], [4.004, 2.355, -12.111], [8.022, 4.856, -12.092], [8.02, 7.728, -11.992], [0.002, 11.322, -10.456], [4.011, 11.244, -10.338], [6.031, 1.475, -10.12], [1.994, 1.471, -10.121], [6.047, 7.111, -9.842], [1.986, 7.11, -9.84], [4.018, 5.694, -9.834], [8.024, 5.628, -9.754], [6.005, 2.751, -8.026], [2.022, 2.749, -8.028], [8.021, 10.041, -8.168], [4.011, 9.989, -8.146], [6.044, 8.621, -7.95], [1.979, 8.622, -7.95], [4.014, 4.162, -7.975], [0.004, 4.124, -7.925], [0.0, 0.0, -6.015], [6.015, 7.088, -6.015], [0.0, 5.671, -6.015], [6.015, 1.418, -6.015], [4.01, 0.0, -6.015], [2.005, 7.088, -6.015], [4.01, 5.671, -6.015], [2.005, 1.418, -6.015], [2.005, 2.835, -4.01], [0.0, 9.924, -4.01], [2.005, 8.506, -4.01], [0.0, 4.253, -4.01], [6.015, 2.835, -4.01], [4.01, 9.924, -4.01], [6.015, 8.506, -4.01], [4.01, 4.253, -4.01], [4.01, 5.671, -2.005], [2.005, 1.418, -2.005], [4.01, 11.341, -2.005], [2.005, 7.088, -2.005], [8.019, 5.671, -2.005], [6.015, 1.418, -2.005], [8.019, 11.341, -2.005], [6.015, 7.088, -2.005], [6.015, 8.506, 0.0], [4.01, 4.253, 0.0], [6.015, 2.835, 0.0], [4.01, 9.924, 0.0], [2.005, 8.506, 0.0], [0.0, 4.253, 0.0], [2.005, 2.835, 0.0], [0.0, 9.924, 0.0], [0.0, 0.0, 2.005], [6.015, 7.088, 2.005], [0.0, 5.671, 2.005], [6.015, 1.418, 2.005], [4.01, 0.0, 2.005], [2.005, 7.088, 2.005], [4.01, 5.671, 2.005], [2.005, 1.418, 2.005], [2.005, 2.835, 4.01], [0.0, 9.924, 4.01], [2.005, 8.506, 4.01], [0.0, 4.253, 4.01], [6.015, 2.835, 4.01], [4.01, 9.924, 4.01], [6.015, 8.506, 4.01], [4.01, 4.253, 4.01], [4.01, 5.671, 6.015], [2.005, 1.418, 6.015], [4.01, 0.0, 6.015], [2.005, 7.088, 6.015], [0.0, 5.671, 6.015], [6.015, 1.418, 6.015], [0.0, 0.0, 6.015], [6.015, 7.088, 6.015], [4.008, 9.922, 8.018], [8.017, 9.902, 8.018], [0.0, 4.26, 8.038], [4.008, 4.25, 8.051], [6.019, 2.864, 7.991], [1.998, 2.862, 7.992], [2.008, 8.477, 8.024], [6.007, 8.476, 8.023], [4.01, 11.488, 9.897], [-0.002, 11.4, 9.946], [8.015, 5.569, 10.13], [6.032, 1.505, 10.017], [1.986, 1.502, 10.019], [4.007, 5.541, 10.15], [5.977, 6.995, 10.046], [2.038, 7.0, 10.055], [2.184, 8.767, 11.789], [5.864, 8.731, 11.797], [4.034, 10.237, 11.916], [0.007, 10.028, 11.929], [6.005, 2.87, 12.077], [2.006, 2.868, 12.078], [0.037, 7.387, 12.361], [-0.003, 4.282, 12.416], [4.005, 4.316, 12.414], [1.995, 0.85, 13.831], [6.022, 0.851, 13.832], [2.007, 8.113, 14.215], [6.003, 8.114, 14.219], [4.006, 6.261, 14.904], [4.007, 10.2, 14.845], [-0.003, 10.184, 14.866], [8.014, 6.251, 15.018], [4.006, 2.636, 15.077], [-0.003, 2.648, 15.078], [5.994, 4.508, 16.115], [2.012, 4.508, 16.115], [2.003, 0.712, 16.195], [6.012, 0.712, 16.195], [2.019, 6.676, 17.132], [5.998, 6.675, 17.134], [2.008, 9.917, 17.173], [6.012, 9.92, 17.177], [2.005, 2.631, 17.483], [6.009, 2.631, 17.482], [4.007, 0.65, 18.345], [-0.002, 0.65, 18.344], [4.007, 4.498, 18.451], [-0.002, 4.498, 18.445], [4.008, 8.32, 18.538], [-0.002, 8.314, 18.527], [6.012, 6.355, 19.503], [2.002, 6.353, 19.502], [6.012, 10.393, 19.661], [2.001, 10.389, 19.654], [6.013, 2.134, 19.849], [2.004, 2.135, 19.853], [6.014, 8.308, 20.774], [2.003, 8.307, 20.77], [6.013, 4.382, 20.728], [2.004, 4.384, 20.736], [4.008, 6.358, 21.765], [-0.002, 6.358, 21.765], [4.005, 10.09, 21.878], [0.001, 10.09, 21.877], [4.011, 2.668, 21.918], [-0.006, 2.669, 21.917], [6.012, 0.707, 22.664], [2.002, 0.699, 22.659], [6.012, 4.78, 23.14], [2.002, 4.8, 23.154], [6.014, 7.921, 23.173], [2.004, 7.934, 23.169], [6.012, 2.617, 24.108], [2.002, 2.617, 24.068], [6.012, 10.122, 24.072], [2.002, 10.124, 24.108], [4.008, 0.7, 25.099], [-0.004, 0.7, 25.099], [4.012, 4.46, 25.332], [-0.008, 4.459, 25.331], [4.009, 8.304, 25.346], [-0.002, 8.304, 25.346]]}, "structure_relaxed_in_r2scan": {"lattice_angstrom": [[8.019, 0.0, 0.0], [0.0, 11.341, 0.0], [2.005, 1.306, 42.854]], "species": ["Si", "Si", "Si", "Si", "Si", "Si", "Si", "Si", "Si", "Si", "Er", "Er", "Er", "Er", "Er", "Er", "As", "As", "Ga", "Ga", "Ga", "Ga", "As", "Er", "As", "Er", "Ga", "Ga", "As", "As", "As", "As", "Ga", "Ga", "Ga", "Ga", "As", "As", "Ga", "Ga", "As", "As", "Ga", "As", "Ga", "As", "Ga", "As", "Ga", "As", "Ga", "As", "Ga", "As", "Ga", "As", "Ga", "As", "Ga", "As", "Ga", "As", "Ga", "As", "Ga", "As", "Ga", "As", "Ga", "As", "Ga", "As", "Ga", "As", "Ga", "As", "Ga", "As", "Ga", "As", "Ga", "As", "Ga", "As", "Ga", "As", "Ga", "As", "Ga", "As", "Ga", "As", "Ga", "As", "Ga", "As", "Ga", "As", "As", "As", "As", "As", "Ga", "Ga", "Ga", "Ga", "Ga", "Ga", "Ga", "As", "As", "Ga", "As", "As", "Ga", "Ga", "As", "As", "Ga", "Ga", "Ga", "As", "As", "As", "As", "As", "As", "Er", "Er", "Er", "Er", "Er", "Er", "Si", "Si", "Si", "Si", "Si", "Si", "Si", "Si", "Si", "Si", "Er", "Er", "Er", "Er", "Er", "Er", "Si", "Si", "Si", "Si", "Si", "Si", "Si", "Si", "Si", "Si", "Er", "Er", "Er", "Er", "Er", "Er", "Si", "Si", "Si", "Si", "Si", "Si", "Si", "Si", "Si", "Si", "Er", "Er", "Er", "Er", "Er", "Er"], "cartesian_positions_angstrom": [[8.018, 5.088, -16.796], [4.008, 5.019, -16.742], [8.017, 1.09, -16.561], [4.008, 9.007, -16.554], [4.01, 0.992, -16.468], [8.018, 9.069, -16.481], [8.019, 3.163, -15.371], [4.009, 6.94, -15.302], [4.008, 3.07, -15.274], [8.018, 7.003, -15.261], [6.131, 1.115, -14.486], [1.888, 1.11, -14.491], [2.085, 9.0, -14.463], [5.932, 9.002, -14.464], [6.031, 5.019, -14.323], [1.985, 5.019, -14.324], [4.009, 10.958, -13.066], [8.018, 10.454, -12.943], [6.792, 2.715, -12.254], [1.21, 2.706, -12.263], [5.216, 7.359, -12.288], [2.798, 7.356, -12.288], [4.008, 5.111, -12.235], [4.003, 2.346, -12.183], [8.018, 4.876, -12.132], [8.017, 7.715, -12.074], [-0.003, 11.307, -10.44], [4.007, 11.241, -10.381], [6.02, 1.483, -10.127], [1.992, 1.482, -10.129], [6.054, 7.113, -9.856], [1.963, 7.113, -9.856], [4.009, 5.707, -9.838], [8.018, 5.626, -9.78], [5.999, 2.754, -8.04], [2.019, 2.753, -8.041], [8.019, 10.052, -8.134], [4.009, 10.01, -8.142], [6.039, 8.627, -7.966], [1.979, 8.627, -7.966], [4.009, 4.176, -7.97], [-0.0, 4.131, -7.93], [0.0, 0.0, -6.015], [6.015, 7.088, -6.015], [0.0, 5.671, -6.015], [6.015, 1.418, -6.015], [4.01, 0.0, -6.015], [2.005, 7.088, -6.015], [4.01, 5.671, -6.015], [2.005, 1.418, -6.015], [2.005, 2.835, -4.01], [0.0, 9.924, -4.01], [2.005, 8.506, -4.01], [0.0, 4.253, -4.01], [6.015, 2.835, -4.01], [4.01, 9.924, -4.01], [6.015, 8.506, -4.01], [4.01, 4.253, -4.01], [4.01, 5.671, -2.005], [2.005, 1.418, -2.005], [4.01, 11.341, -2.005], [2.005, 7.088, -2.005], [8.019, 5.671, -2.005], [6.015, 1.418, -2.005], [8.019, 11.341, -2.005], [6.015, 7.088, -2.005], [6.015, 8.506, 0.0], [4.01, 4.253, 0.0], [6.015, 2.835, 0.0], [4.01, 9.924, 0.0], [2.005, 8.506, 0.0], [0.0, 4.253, 0.0], [2.005, 2.835, 0.0], [0.0, 9.924, 0.0], [0.0, 0.0, 2.005], [6.015, 7.088, 2.005], [0.0, 5.671, 2.005], [6.015, 1.418, 2.005], [4.01, 0.0, 2.005], [2.005, 7.088, 2.005], [4.01, 5.671, 2.005], [2.005, 1.418, 2.005], [2.005, 2.835, 4.01], [0.0, 9.924, 4.01], [2.005, 8.506, 4.01], [0.0, 4.253, 4.01], [6.015, 2.835, 4.01], [4.01, 9.924, 4.01], [6.015, 8.506, 4.01], [4.01, 4.253, 4.01], [4.01, 5.671, 6.015], [2.005, 1.418, 6.015], [4.01, 0.0, 6.015], [2.005, 7.088, 6.015], [0.0, 5.671, 6.015], [6.015, 1.418, 6.015], [0.0, 0.0, 6.015], [6.015, 7.088, 6.015], [4.01, 9.926, 8.031], [8.019, 9.919, 8.023], [0.0, 4.266, 8.028], [4.009, 4.264, 8.051], [6.018, 2.869, 8.001], [2.001, 2.868, 8.002], [2.005, 8.478, 8.05], [6.015, 8.477, 8.05], [4.01, 11.498, 9.924], [-0.0, 11.412, 9.978], [8.021, 5.543, 10.152], [6.032, 1.521, 10.028], [1.988, 1.52, 10.028], [4.009, 5.552, 10.18], [5.996, 7.007, 10.077], [2.024, 7.009, 10.076], [2.175, 8.766, 11.842], [5.846, 8.764, 11.843], [4.011, 10.256, 11.952], [-0.0, 10.021, 11.942], [5.999, 2.868, 12.123], [2.021, 2.867, 12.123], [0.0, 7.34, 12.418], [0.001, 4.28, 12.431], [4.01, 4.347, 12.426], [1.997, 0.892, 13.864], [6.022, 0.892, 13.864], [2.031, 8.123, 14.27], [5.989, 8.121, 14.27], [4.009, 6.26, 14.92], [4.01, 10.253, 14.894], [-0.001, 10.234, 14.887], [8.019, 6.247, 15.035], [4.009, 2.598, 15.188], [-0.001, 2.608, 15.185], [5.996, 4.516, 16.113], [2.021, 4.515, 16.114], [2.005, 0.694, 16.236], [6.013, 0.695, 16.236], [2.02, 6.648, 17.148], [5.998, 6.651, 17.146], [2.002, 9.904, 17.194], [6.016, 9.909, 17.198], [2.004, 2.645, 17.48], [6.014, 2.646, 17.48], [4.008, 0.666, 18.337], [-0.0, 0.67, 18.344], [4.008, 4.51, 18.45], [0.0, 4.51, 18.45], [4.01, 8.319, 18.525], [-0.002, 8.309, 18.524], [6.011, 6.356, 19.485], [2.006, 6.355, 19.488], [6.016, 10.399, 19.635], [2.002, 10.393, 19.627], [6.012, 2.152, 19.826], [2.006, 2.157, 19.827], [6.012, 8.313, 20.714], [2.005, 8.311, 20.715], [6.012, 4.395, 20.698], [2.006, 4.396, 20.708], [4.01, 6.351, 21.701], [-0.002, 6.35, 21.7], [4.007, 10.062, 21.83], [0.001, 10.059, 21.828], [4.012, 2.678, 21.868], [-0.005, 2.681, 21.868], [6.015, 0.702, 22.566], [2.003, 0.682, 22.574], [6.013, 4.754, 23.076], [2.004, 4.785, 23.094], [6.014, 7.953, 23.091], [2.003, 7.943, 23.096], [6.014, 2.59, 24.028], [2.003, 2.602, 23.976], [6.014, 10.125, 23.977], [2.003, 10.112, 24.014], [4.007, 0.687, 24.966], [0.001, 0.686, 24.963], [4.013, 4.4, 25.228], [-0.006, 4.402, 25.228], [4.011, 8.313, 25.244], [-0.003, 8.312, 25.245]]}}], "notes_on_the_results": {"notes": ["at electron barriers under 0.23 eV the Fermi level is inside r²SCAN's own conduction band, whose electrons may hold the barrier up", "the search could add or remove atoms at the chemical potentials given, as if from a reservoir, and the interface energy includes what that gained; had the two crystals been their only source, with pure elements left over, the same cells would give 0.82 J/m², or less if those elements reacted in turn", "the calculated gap is 0.2 to 0.4 eV narrower than the measured one"]}, "run_times": ["structure search with the learned potential PET-MAD (181 atoms): 855 s on 16 vCPUs (AMD EPYC).", "r²SCAN relaxation in our DFT code (181 atoms): 359 s on 16 vCPUs (AMD EPYC).", "r²SCAN single point in our DFT code (181 atoms): 448 s on 60 vCPUs (AMD EPYC)."]}